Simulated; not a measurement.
{"formula": "SrCo(PO4)2", "space_group": "P-1", "property": "band gap", "method": {"name": "HSE06, without phonons or spin–orbit coupling", "program": "dft", "known_error": "In our tests on 44 magnetic insulators of 3d metals, HSE06 missed the measured gap, mostly an edge of absorption, by 0.7 eV on average, and was usually too wide."}, "notes": ["HSE06 can hold up moments and open a false gap in a compound that is really a metal, as many with one d electron or a mixed valence are.", "Coordinates of k are in the reciprocal axes of the conventional cell.", "The remaining notes are on the crystal's structure and ground state.", "r²SCAN+U can choose the wrong magnetic order, or give one to a crystal that really has none."], "caution": "Some of these results are doubtful; see the notes after them.", "values": {"band_gap_eV": 0.97, "gap_type": "indirect", "valence_top_at": "Γ", "conduction_bottom_at": "zone-boundary point k = (0.5, −0.5, 0)", "least_direct_gap_eV": 1.1, "least_direct_gap_at": "zone-boundary point k = (0.5, −0.5, 0)", "sizes_of_the_largest_moments_within_atomic_spheres_μB": {"Co": 2.62, "O": 0.16}}, "structure": {"cell": {"a": 5.95, "b": 6.933, "c": 8.757, "alpha": 109.56, "beta": 102.77, "gamma": 101.27}, "sites": [["Sr", "2i", 0.2341, 0.2192, 0.4391], ["Co", "2i", 0.1984, 0.821, 0.0413], ["P", "2i", 0.1047, 0.5872, 0.2746], ["P", "2i", 0.3489, 0.0332, 0.8031], ["O", "2i", 0.0682, 0.3984, 0.1009], ["O", "2i", 0.1078, 0.45, 0.663], ["O", "2i", 0.1386, 0.7968, 0.2388], ["O", "2i", 0.1518, 0.9406, 0.8721], ["O", "2i", 0.2228, 0.012, 0.6276], ["O", "2i", 0.3363, 0.5875, 0.3905], ["O", "2i", 0.4487, 0.083, 0.1948], ["O", "2i", 0.4876, 0.7396, 0.0674]], "relaxed_in": "r²SCAN+U (U = 2.3 eV on Co)", "starting_structure": "a calculated one from the Alexandria database"}, "ground_state": {"method": "r²SCAN+U", "program": "dft", "energy_above_hull_meV_per_atom": 161, "band_gap_eV": 0.42, "magnetic_order": "antiferromagnetic"}, "notes_on_the_results": {"notes": ["Those differ slightly, which adds to the error of any difference between the runs, and can by itself fail a check."]}, "run_times": {"this_property": ["HSE06 single point with band energies, 2 runs (24 atoms, 36 k-points, bands at 6 k-points, spin-polarised): 84 s to 2.0 min each on 16 vCPUs (AMD EPYC).", "PBEsol+U single point, 4 runs (24 atoms, 12 k-points, spin-polarised): 13 to 24 s each on 4 vCPUs (AMD EPYC), summing to 79 s.", "PBEsol+U search for the lowest filling of the orbitals (24 atoms, 12 k-points, spin-polarised, light settings): 54 s on 4 vCPUs (AMD EPYC).", "PBEsol+U single point (24 atoms, 12 k-points, spin-polarised): 41 s on 4 vCPUs (AMD EPYC).", "Together these used 67 vCPU-minutes."]}}